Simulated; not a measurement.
{"formula": "Mn3Ge5", "space_group": "P-4n2", "property": "magnetic ground state among collinear orders", "method": {"name": "r²SCAN", "program": "dft", "known_error": "On metals of V to Ni other than oxides and halides in our tests, it told rightly whether a magnet has a net moment or is an antiferromagnet in 82 of 96, made strong magnets' net moments 14% too large on average, and gave moments to 13 of 22 that have no magnetic order. Its competing phases and elements may have used any of our builds. Put on one zero, their energies agreed within 0.13 meV per atom in nine of ten, but about one magnetic run in fifty ended in another state."}, "notes": ["The moments are spins alone, and a site's is that within a sphere whose radius is about 0.4 of its atom's shortest bond.", "A label such as Mn1 counts that element's sites, in the structure's order.", "The polarisation is averaged over about 0.1 eV.", "Moments that are too large can reverse the polarisation's sign, as they do in iron.", "In our tests r²SCAN made most magnetic metals' net moments too large, a few by over half. A weak moment can be several times too large, and even a large one may not be real."], "caution": "Some of these results are doubtful; see the notes after them.", "structure": {"cell": {"a": 5.827, "c": 14.184}, "sites": [["Mn", "2a", 0, 0, 0], ["Mn", "2c", 0, 0.5, 0.25], ["Mn", "4e", 0, 0, 0.3316], ["Mn", "4h", 0, 0.5, 0.5858], ["Ge", "4f", 0.3252, 0.1748, 0.25], ["Ge", "8i", 0.1625, 0.2683, 0.4503], ["Ge", "8i", 0.163, 0.8028, 0.1499]], "relaxed_in": "r²SCAN", "starting_structure": "a calculated one from the Materials Project"}, "values": {"magnetic_order": "ferrimagnetic", "kind_of_order_is_decided_in_this_method": true, "net_moment_μB_per_formula_unit": 0.04, "magnetisation_T": 0.003, "site_moments_μB": {"Mn1": -2.45, "Mn2": 2.94, "Mn3": -2.86, "Mn4": 2.64}, "spin_polarisation_at_fermi_level_percent": 3, "list_of_orders": [{"order": "the ground state's order (spins opposed in all of the Mn2–Mn3 pairs at 3.13 Å, all of the Mn3–Mn4 pairs at 3.15 Å and all of the Mn1–Mn4 pairs at 3.17 Å)", "energy_meV_per_magnetic_atom": -120}, {"order": "spins opposed in half of the Mn2–Mn3 pairs at 3.13 Å, all of the Mn3–Mn4 pairs at 3.15 Å and all of the Mn1–Mn4 pairs at 3.17 Å", "energy_meV_per_magnetic_atom": -97}, {"order": "spins opposed in all of the Mn2–Mn3 pairs at 3.13 Å, all of the Mn3–Mn4 pairs at 3.15 Å and 3/4 of the Mn1–Mn4 pairs at 3.17 Å", "energy_meV_per_magnetic_atom": -93}, {"order": "parallel spins", "energy_meV_per_magnetic_atom": 0}]}, "ground_state": {"method": "r²SCAN", "program": "dft", "energy_above_hull_meV_per_atom": 151}, "notes_on_the_results": {"notes": ["By their coarse meshes of k-points, the list's energies can be several meV off.", "Spins are opposed in all of the Mn2–Mn3 pairs at 3.13 Å and in all of the Mn3–Mn4 pairs at 3.14 Å.", "This is the lowest state found from 73 collinear starts. The list's distances and energies, per Mn, are from rougher runs with fewer k-points, on the structure relaxed from parallel spins. With the two compared states relaxed and with the full k-points, this state lies 123 meV per Mn below parallel spins. The list leaves out further states, from −83 up."]}}